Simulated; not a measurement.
{"formula": "Mg2P2O7", "space_group": "C2/m", "property": "point defect", "of": {"defect": "Sc on Mg's site"}, "method": {"name": "HSE06 supercell at one k-point, with the atoms held where r²SCAN left them after a search in PBEsol, and corrected for its size", "program": "VASP 6.6.1, with our DFT code for the band gap and the permittivities, and pydefect 0.10.1 for the correction", "known_error": "Twenty donors' levels were 0.13 eV from measured ones on average, but the eight deeper than 0.1 eV were 0.3 off and the worst 1.2."}, "notes": ["Charges from +1 to −1 were calculated, in a supercell of 88 atoms whose images lie 9.8 Å apart. There, at one mean-value k-point, away from Γ, VASP relaxed 13 defect structures with PBEsol, and then, with r²SCAN, the best at each charge that the defect held. A relaxation stops, often at its first step in the second functional, once it is predicted to gain under 4 meV more in the first or 8 meV in the second, and that gain is counted. One that runs out of steps may have up to 50 meV left. The size correction (after Kumagai and Oba) uses a static permittivity of 6.1 to 11.6 by axis.", "Where Sc has a partly filled d or f shell, its levels are less sure, since its structures and spins come from semilocal functionals, and a hybrid too can misplace such a shell.", "Only the nearest neighbours are listed, so longer bonds may be left out.", "The remaining notes are on the crystal's structure and ground state.", "The gap in r²SCAN is typically 20 to 30% too narrow, by our tests."], "caution": "Some of these results are doubtful; see the notes after them.", "values": {"host_band_gap_eV": 7.5, "stable_charges": [1, 0], "transition_levels": [{"charges": "+1/0", "above_valence_band_eV": 5.9, "below_conduction_band_eV": 1.59}]}, "structure": {"cell": {"a": 6.462, "b": 8.288, "c": 4.507, "beta": 103.66}, "sites": [["Mg", "4g", 0, 0.3121, 0], ["P", "4i", 0.2198, 0, 0.4065], ["O", "2c", 0, 0, 0.5], ["O", "4i", 0.3811, 0, 0.7131], ["O", "8j", 0.2264, 0.1524, 0.2203]], "relaxed_in": "r²SCAN", "starting_structure": "a calculated one from the Materials Project"}, "ground_state": {"method": "r²SCAN", "program": "our DFT code", "energy_above_hull_meV_per_atom": 0, "magnetic_order": "none"}, "notes_on_the_results": {"notes": ["VASP then ran HSE06 on three of the defect's structures and on the perfect cell, with the atoms held. Those are the states that were stable in r²SCAN or might become so, with any other spin that lay lowest in PBEsol but that neither of the two could hold, and the hybrid hasn't tested any other charge. The valence-band top is the perfect cell's highest level, moved by r²SCAN's step from its k-point to the true top, and the gap of 7.5 eV is HSE06's by our DFT code.", "As the Fermi level rises through the gap, the defect's charge goes from +1 to 0. (+1/0) lies 5.90 eV above the valence-band top and 1.59 eV below the conduction-band bottom. No negative state was found to be stable in the gap.", "Counting from the valence-band top, the study from r²SCAN's energies, in the same gap, has (+1/0) at 5.96 eV.", "At a charge of +1, it has 6 O at 2.06 to 2.20 Å, where Mg had 6 O at 2.05 to 2.24 Å. At a charge of 0, with one unpaired electron and 98% of the atoms' spin on one Sc, it has 6 O at 2.14 to 2.39 Å, where Mg had 6 O at 2.05 to 2.24 Å.", "HSE06 often makes so wide a gap too narrow, by a few tenths of an eV or, in the widest, by over 2 eV, so levels may lie further from one edge or both than is given, and one just inside the true gap may be missed.", "Another form of this crystal is 4 meV per atom lower, so this one may be unstable to a distortion that this supercell can't hold."]}, "run_times": {"this_property": ["Our DFT code, r²SCAN single point (11 atoms, 80 k-points): 5 s on 4 vCPUs (AMD EPYC).", "Our DFT code, HSE06 single point with band energies (11 atoms, 48 k-points, bands at 2 k-points): 16 s on 16 vCPUs (AMD EPYC).", "Our DFT code, r²SCAN single point with band energies (11 atoms, 192 k-points, bands at 4 k-points): 6 s on 4 vCPUs (AMD EPYC).", "Our DFT code, r²SCAN DFPT Γ-point phonons, permittivity and Born charges with their ground state (11 atoms, 80 k-points, further k-points of its own for the field's response): 13 s on 16 vCPUs (AMD EPYC).", "pydefect, finite-size charge corrections, 14 runs: 2 to 4 s each on 4 vCPUs, summing to 41 s.", "Its runs, timed or not, include those on the perfect crystal, and the semilocal search for the defect's structures."]}}